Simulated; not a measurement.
{"formula": "NaLi2AsO4", "space_group": "Pmn2_1", "property": "electric field gradients and quadrupole couplings", "method": {"name": "r²SCAN", "program": "dft", "known_error": "In our tests on 74 crystals, 83 quadrupole couplings of various elements lay typically 10% from the measured ones, and within 25% four times in five, though small ones can be far off."}, "notes": ["The gradients are for atoms at rest. Vzz is the tensor's principal value of largest size. A coupling is the size of eQVzz/h, for the isotope's tabulated quadrupole moment Q (Stone, IAEA, INDC(NDS)-0833, 2021). A site's number counts its element's sites in the structure's order.", "The remaining notes are on the crystal's structure and ground state.", "The gap in r²SCAN is typically 20 to 30% too narrow, by our tests."], "caution": "Some of these results are doubtful; see the notes after them.", "structure": {"cell": {"a": 6.999, "b": 5.174, "c": 5.025}, "sites": [["Na", "2a", 0, 0.2149, 0], ["Li", "4b", 0.2497, 0.3209, 0.4847], ["As", "2a", 0, 0.8105, 0.4751], ["O", "2a", 0, 0.1332, 0.5384], ["O", "2a", 0, 0.7691, 0.1399], ["O", "4b", 0.1977, 0.6722, 0.6044]], "relaxed_in": "r²SCAN", "starting_structure": "a calculated one from the Materials Project"}, "values": {"sites": {"Na": {"Vzz_1e21_V_per_m2": -1.38, "asymmetry": 0.51, "isotope": "23Na", "quadrupole_coupling_size_MHz": 3.47, "highest_NQR_line_MHz": 1.81}, "Li": {"Vzz_1e21_V_per_m2": 0.074, "asymmetry": 0.81, "isotope": "7Li", "quadrupole_coupling_size_MHz": 0.072, "highest_NQR_line_MHz": 0.04}, "As": {"Vzz_1e21_V_per_m2": 0.78, "asymmetry": 0.21, "Vzz_axis": "at 89° to its shortest bond (to O)", "isotope": "75As", "quadrupole_coupling_size_MHz": 5.86, "highest_NQR_line_MHz": 2.95}, "O1": {"Vzz_1e21_V_per_m2": 12.0, "asymmetry": 0.05, "isotope": "17O", "quadrupole_coupling_size_MHz": 7.45, "highest_NQR_line_MHz": 2.23}, "O2": {"Vzz_1e21_V_per_m2": 12.0, "asymmetry": 0.05, "isotope": "17O", "quadrupole_coupling_size_MHz": 7.43, "highest_NQR_line_MHz": 2.23}, "O3": {"Vzz_1e21_V_per_m2": 12.4, "asymmetry": 0.04, "isotope": "17O", "quadrupole_coupling_size_MHz": 7.67, "highest_NQR_line_MHz": 2.3}}}, "ground_state": {"method": "r²SCAN", "program": "dft", "energy_above_hull_meV_per_atom": 0, "magnetic_order": "none"}, "notes_on_the_results": {"notes": ["By Löwdin's projections, As's p orbital along the axis of Vzz holds 0.68 electrons, and the two across it 0.69 each on average. These counts move charge from anions to cations, so they compare only between sites with like neighbours, and to about 0.03 electron. In our tests an imbalance of under 0.2 electron followed the gradient poorly.", "Where the asymmetry is near 1, Vzz's sign and axis say little."]}, "run_times": {"this_property": ["r²SCAN single point with electric field gradients (16 atoms, 200 k-points): 16 s on 4 vCPUs (AMD EPYC).", "r²SCAN single point (16 atoms, 200 k-points): 19 s on 4 vCPUs (AMD EPYC).", "Together these used 2.3 vCPU-minutes."]}}